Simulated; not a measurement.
{"formula": "Rb4GeO4", "space_group": "P2_1/c", "property": "spin–orbit splittings at the band edges", "method": {"name": "r²SCAN with spin–orbit coupling", "program": "dft", "known_error": "In our tests on 11 semiconductors with no atom heavier than tellurium, r²SCAN's split-off energies were typically 5% under the measured ones (in Carrier and Wei, arXiv:cond-mat/0403409), while its gaps are usually too narrow, and its spin splittings have had only one test against measurement (Sakano et al., arXiv:1205.3005)."}, "notes": ["The bands, and so the gap, were made self-consistent with spin–orbit coupling, with no atom moved.", "The crystal has an inversion, which with time reversal keeps every level twofold, so no band's spins are split.", "Coordinates of k are in the reciprocal axes of the conventional cell.", "The remaining notes are on the crystal's structure and ground state.", "The gap in r²SCAN is typically 20 to 30% too narrow, by our tests."], "values": {"r²SCAN_gap_without_the_coupling_eV": 3.25, "r²SCAN_gap_with_the_coupling_eV": 3.25, "valence_top_at": "zone-boundary point k = (0, 0.5, 0.5)", "conduction_bottom_at": "Γ", "valence_spin_splitting_meV": 0, "valence_spin_splitting_coefficient_α_eV_Å": 0, "conduction_spin_splitting_meV": 0, "conduction_spin_splitting_coefficient_α_eV_Å": 0}, "structure": {"cell": {"a": 11.042, "b": 6.768, "c": 10.847, "beta": 112.43}, "sites": [["Rb", "4e", 0.0698, 0.082, 0.2074], ["Rb", "4e", 0.1545, 0.6167, 0.0735], ["Rb", "4e", 0.3755, 0.6752, 0.8924], ["Rb", "4e", 0.4163, 0.1818, 0.7864], ["Ge", "4e", 0.2389, 0.1252, 0.986], ["O", "4e", 0.0876, 0.2268, 0.9755], ["O", "4e", 0.2105, 0.5086, 0.3365], ["O", "4e", 0.311, 0.5302, 0.6287], ["O", "4e", 0.3485, 0.1739, 0.5004]], "relaxed_in": "r²SCAN", "starting_structure": "a measured one from the Crystallography Open Database"}, "ground_state": {"method": "r²SCAN", "program": "dft", "energy_above_hull_meV_per_atom": 0, "magnetic_order": "none"}, "notes_on_the_results": {"notes": ["Without the coupling, neither edge is a threefold level that lies clear of the other bands, so no split-off energy is given."]}, "run_times": {"this_property": ["r²SCAN+SOC single point with band energies (36 atoms, 18 k-points, with a search for the band edges over many further k-points): 62 s on 16 vCPUs (AMD EPYC)."]}}